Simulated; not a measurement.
{"formula": "Rb2LiNpCl6", "space_group": "C2/m", "property": "Bader charges", "method": {"name": "r²SCAN+U (U = 1 eV on Np), with Bader's analysis of the density", "program": "our DFT code", "known_error": "In our tests on over 100 crystals, our DFT code's and VASP's mean charges of an element differed by 0.01 e in the median, and by about 0.3 e at most, in perchlorates, where our DFT code's match a calculation with all the electrons."}, "notes": ["A Bader charge is not an oxidation state: in a salt it's usually smaller, and in an alloy it also counts how the atoms share the space.", "Our own script averages the atoms' charges, and gives any maximum of the density on a bond between two like atoms of a non-metal or metalloid to those atoms.", "The values leave out spin–orbit coupling.", "The remaining notes are on the crystal's structure and ground state.", "The ground state's moments on neptunium are the spins alone, without the orbital moments that spin–orbit coupling brings. The real moments on neptunium, and their order, may be quite different, or they may vanish.", "An order of f orbitals can distort a crystal far more here than it really does.", "With spin–orbit coupling a gap in r²SCAN+U is usually too narrow, so it needn't be nearer the real one than the gap without.", "r²SCAN+U can choose the wrong magnetic order, or give one to a crystal that really has none."], "caution": "The crystal's structure or ground state is in some doubt; see the notes after the results.", "structure": {"cell": {"a": 12.847, "b": 7.451, "c": 7.492, "beta": 125.65}, "sites": [["Rb", "4i", 0.2505, 0, 0.7574], ["Li", "2a", 0, 0, 0], ["Np", "2d", 0, 0.5, 0.5], ["Cl", "4i", 0.2418, 0, 0.3064], ["Cl", "8j", 0.0343, 0.2421, 0.7897]], "relaxed_in": "r²SCAN+U (U = 1 eV on Np)", "starting_structure": "a calculated one from the Alexandria database"}, "values": {"mean_charges_e": {"Rb": 0.89, "Li": 0.92, "Np": 2.08, "Cl": -0.8}, "mean_basin_volumes_Å3": {"Rb": 29.8, "Li": 3.8, "Np": 20.6, "Cl": 34.5}}, "ground_state": {"method": "r²SCAN+U", "program": "our DFT code", "energy_above_hull_meV_per_atom": 37, "magnetic_order": "ferromagnetic", "kind_of_order_is_decided_in_this_method": false}, "notes_on_the_results": {"notes": ["The remaining notes are on the crystal's structure and ground state.", "The crystal's relaxation moved far from the starting structure.", "The crystal's relaxation began in space group Fm-3m with 10 atoms in the primitive cell, and didn't keep that symmetry.", "The magnetic order is undecided, since the lowest states are too close to rank with confidence. The spins lie 7.4 Å or more apart and hardly couple, so they would be paramagnetic at all but the lowest temperatures."]}, "run_times": {"this_property": ["Our DFT code, r²SCAN+U single point with Bader charges (10 atoms, 128 k-points, spin-polarised): 16 s on 16 vCPUs (AMD EPYC)."]}}